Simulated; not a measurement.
{"formula": "NaLiMgSn", "space_group": "F-43m", "property": "relaxed structure and formation energy", "method": {"name": "r²SCAN", "program": "dft", "known_error": "On alloys and other crystals with few anions or none in our tests, it missed measured formation enthalpies by 0.05 eV per atom and volumes by 1.5% on average. Its competing phases and elements may have used any of our builds. Put on one zero, their energies agreed within 0.13 meV per atom in nine of ten, but about one magnetic run in fifty ended in another state."}, "notes": ["A learned potential took the relaxation's first steps, and DFT finished it. No distortion of lower symmetry was looked for, except any that an order of spins or orbitals brings, so the crystal may be unstable against one.", "The hull is built from a list of measured and predicted phases of these elements, in the same method. Most of those were relaxed by a learned potential and then loosely by DFT, which in a few left the potential's cell as it was.", "The formation energy is relative to bcc Na, bcc Li, hcp Mg and grey Sn.", "Our list of phases has no other structure of this formula, so none was compared.", "r²SCAN puts grey tin, the reference for Sn, about 0.1 eV per atom too far below white tin, the metal (against the real difference in Mehl et al., arXiv:2010.07168). So a metal's formation energy can be about 0.1 eV too high for each Sn atom, as our fit to measured intermetallics also finds, with a wide scatter. That changes its energy above the hull only where elemental Sn is a competing phase."], "caution": "Some of these results are doubtful; see the notes after them.", "values": {"formation_energy_eV_per_atom": -0.331, "energy_above_hull_meV_per_atom": 11, "cohesive_energy_eV_per_atom": 2.24, "band_gap_eV": 0.08, "gap_is_direct": false, "least_direct_gap_eV": 1.33, "density_g_per_cm3": 3.34, "volume_Å3_per_atom": 21.5, "magnetic_order": "none", "formation_energy_with_spin_orbit_eV_per_atom": -0.331, "band_gap_with_spin_orbit_eV": 0.0, "states_at_fermi_level_with_spin_orbit_per_eV_per_atom": 0.008, "dimensions_of_bonding": 3, "is_polar": false, "nearest_neighbours_Å": {"Li–Sn": 3.03, "Na–Li": 3.03, "Na–Mg": 3.03}, "neighbours": {"Na": "4 Li at 3.03 Å, 4 Mg at 3.03 Å and 6 Sn at 3.50 Å", "Li": "4 Na at 3.03 Å, 4 Sn at 3.03 Å and 6 Mg at 3.50 Å", "Mg": "4 Na at 3.03 Å, 4 Sn at 3.03 Å and 6 Li at 3.50 Å", "Sn": "4 Li at 3.03 Å, 4 Mg at 3.03 Å and 6 Na at 3.50 Å"}, "lowest_mixture_of_other_formulas": [{"formula": "Na2MgSn", "space_group": "P6_3/mmc", "share_of_atoms": 0.5, "formation_energy_eV_per_atom": -0.284, "structure_is_from": "the Materials Project"}, {"formula": "Li2MgSn", "space_group": "P-43m", "share_of_atoms": 0.5, "formation_energy_eV_per_atom": -0.4, "structure_is_by_analogy": true}], "energy_above_that_mixture_meV_per_atom": 11}, "structure": {"cell": {"a": 7.006}, "sites": [["Na", "4a", 0, 0, 0], ["Li", "4c", 0.25, 0.25, 0.25], ["Mg", "4d", 0.75, 0.75, 0.75], ["Sn", "4b", 0.5, 0.5, 0.5]], "relaxed_in": "r²SCAN", "before_relaxation": {"source": "a calculated one from the Alexandria database", "space_group": "F-43m", "cell": {"a": 7.046}, "sites": [["Na", "4a", 0, 0, 0], ["Li", "4c", 0.25, 0.25, 0.25], ["Mg", "4d", 0.75, 0.75, 0.75], ["Sn", "4b", 0.5, 0.5, 0.5]]}}, "notes_on_the_results": {"notes": ["The values with spin–orbit coupling rest on a further run, with no atom moved. All the others leave it out. The states at the Fermi level that it has with the coupling are averaged over about 0.1 eV, and the mesh of k-points doesn't resolve so few.", "With a gap as narrow as this crystal's, r²SCAN can put the wrong valley lowest, as it does in Ge.", "No moments survive from a start with parallel spins.", "The band gap is indirect, from Γ to X. The least direct gap lies at Γ.", "With spin–orbit coupling it has no gap, as the valence and conduction bands overlap by at least 0.06 eV.", "In r²SCAN, a gap as narrow as this crystal's is often half the real one, or less."]}, "run_times": {"relaxation_and_ground_state": ["The learned potential PET-MAD, first guess at the structure, which DFT may not use (4 atoms): 11 s on 4 vCPUs (AMD EPYC).", "r²SCAN single point, 4 runs (4 atoms): from 4 s (7×7×7 k-mesh, light settings) to 7 s (5×5×5 k-mesh, spin-polarised) on 4 vCPUs (AMD EPYC), summing to 21 s.", "r²SCAN relaxation, 3 runs (4 atoms): from 6 s (6×6×6 k-mesh, 4 steps) to 12 s (14×14×14 k-mesh, 2 steps) on 4 vCPUs (AMD EPYC), summing to 24 s.", "r²SCAN single point with band energies, 3 runs (4 atoms, 8×8×8 k-mesh): from 5 s (bands at 11 k-points) to 8 s (bands at 96 k-points) on 4 vCPUs (AMD EPYC), summing to 19 s.", "r²SCAN+SOC single point with band energies (4 atoms, 7×7×7 k-mesh, bands at 9 k-points): 7 s on 4 vCPUs (AMD EPYC).", "r²SCAN+SOC single point with density of states (4 atoms, 12×12×12 k-mesh): 12 s on 16 vCPUs (AMD EPYC).", "Together these used 8.7 vCPU-minutes."]}}